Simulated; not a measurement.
{"formula": "Sc4Ag", "space_group": "C2/m", "property": "magnetic moments under pressure", "method": {"name": "r²SCAN, from cells of slightly less and more volume with the shape and atoms relaxed, at 0 K", "program": "dft", "known_error": "In our tests of r²SCAN on three strongly magnetic metals, the net moment's fall with pressure was within 12% of the measured one in two of them, but three times too small in YFe₂, and in 29 crystals whose d ln m/d ln V was 1 or more, another meta-GGA found no magnetic order in half, and typically differed by a factor of two in the rest."}, "caution": "The crystal's structure or ground state is in some doubt; see the notes after the results.", "values": {"log_moment_slope_with_log_volume": -0.59, "hydrostatic_bulk_modulus_GPa": 61.3}, "structure": {"cell": {"a": 11.308, "b": 3.425, "c": 7.711, "beta": 129.24}, "sites": [["Sc", "4i", 0.2395, 0, 0.8215], ["Sc", "4i", 0.4338, 0, 0.6362], ["Ag", "2a", 0, 0, 0]], "relaxed_in": "r²SCAN", "starting_structure": "a calculated one from the Alexandria database"}, "ground_state": {"method": "r²SCAN", "program": "dft", "energy_above_hull_meV_per_atom": 65, "magnetic_order": "ferromagnetic", "kind_of_order_is_decided_in_this_method": false}, "notes_on_the_results": {"notes": ["With 2% less and more volume (steps of 0.02 in ln V), and the shape and atoms relaxed, in the same magnetic order, the pressure changes by +1.27 and −1.18 GPa, which is a bulk modulus of 61.3 GPa. Each 1% of volume changes a by 0.40%, b by 0.26% and c by 0.27%, and the angles too.", "The integral of the spin density's size, which is 0.24 μB per atom, changes by +1.46% when squeezed and by −0.92% when stretched, so d ln m/d ln V is −0.59. The net moment changes by +0.062 and −0.048 μB per formula unit.", "The remaining notes are on the crystal's structure and ground state.", "The magnetic order is undecided, since a rougher run with opposed spins, which are slight within the atomic spheres, ended near or below parallel spins and wasn't followed up. DFT often gives a metal weak moments that the real one lacks, so this one's may not be real."]}, "run_times": {"this_property": ["r²SCAN relaxation in a fixed cell, 9 runs (5 atoms, 800 k-points, spin-polarised): from 31 s (2 steps) to 58 s (3 steps) on 16 vCPUs (AMD EPYC), summing to 6.5 min."]}}